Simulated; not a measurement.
{"what": "Modifying a surface, as before an etch: added H, on bare Si(111), with adatoms and rest atoms (2×2)", "coverage": "8 H atoms in the cell, which is 5.2 per nm², or 2/3 for each (1×1) cell of the unreconstructed face", "series": "The coverage changes, through 2, 4, 6, 8, 12, 16, 18 and 24 in the cell.", "method": "Plane-wave PAW DFT in our DFT code, with a smooth cutoff centred on 570 eV, a Γ-centred 3×3 mesh, a dipole correction, and Gaussian smearing of 0.02 eV, extrapolated to zero. Slabs and gases were relaxed in r²SCAN+rVV10. RPBE, rev-vdW-DF2 and HSE06 are single points on the r²SCAN+rVV10 structures and lattice, and of those only rev-vdW-DF2 has dispersion. The cell keeps the untreated lattice, so a modified layer can be strained. Energies have no zero-point, thermal or spin–orbit terms, and none is a barrier. Each slab's energy had a search for lower electronic states, spin-polarised ones included (a lighter one in HSE06). Each gas is the lowest of a few shapes, in each functional's own lowest spin, which needn't be the measured ground state.", "starting_surface": "H₁₂Si₇₅, over 153.5 Å². The slab was cut from the bulk crystal, with 3 bilayers, adatoms on T4 sites and an H-capped back. The lowest bilayer and its H are held. The (2×2) pattern is a model of the real face's larger 7×7 reconstruction.", "search": "Basin hopping with short anneals, on the learned potentials PET-MAD-XS and PET-MAD-S (1.6), which have no spin, tried 5,640 structures, with the added atoms on the surface, in its bonds and beneath it. From the lowest, 200 more were tried on another learned potential. The lowest structures at a neighbouring coverage (after a further search) and with other added elements were also tried here, first on a learned potential. The surface's own atoms could move, but none was added or lost. A structure didn't count if a molecule had come off (but for a hydride that hydrogen bonds hold), if two like added atoms had bonded, if one lay among the held atoms, or if it stood over 6 Å above the starting top. DFT calculated 20 of them and relaxed 4, with PET-MAD-S choosing the optimiser's steps. The lowest in this cell needn't be the real surface's form, nor one that it can reach.", "known_errors": "This kind's check against measurements passed for structures, and missed for energies and levels. In r²SCAN+rVV10, 25 bond lengths of adatoms on metals, Si and Ge were off by a mean 1.3% (0.03 Å), and the commonest site was right in all 30 layers, though for I on Ni(100) the lowest structure was a rebuilt one, and not the measured overlayer. It overbound H, O, Cl and I on metals by a mean 12% of the bond to the free atom (0.41 eV in 14 cases, against a mark of 8%), and by 28% in the four with a halogen. On those 14, rev-vdW-DF2 erred by 12% and RPBE by 5%. They take the lowest calculated coverage, which can be below the measured one. In r²SCAN+rVV10, eight changes of a work function, ionisation energy or electron affinity were off by a mean 38% (0.51 eV, against a mark of 25%), and 11 of 12 measured signs were right. The largest error was 87% (2.6 eV), for O on diamond, where the search found a rebuilt layer that the real surface needn't have. No binding energy was checked on a semiconductor. Against nine measured enthalpies of reactions among main-group gases, the bare electronic energies were off by a mean 2% (0.16 eV) in r²SCAN+rVV10, 8% in RPBE, 5% in rev-vdW-DF2 and 2% in HSE06. Against four of tungsten's fluorides, which also lack spin–orbit coupling, r²SCAN+rVV10 overbound by a mean 7% (0.9 eV). Removal energies haven't been checked against measurements, and aren't etch rates. They can jump by several eV between coverages, with how well the hole heals. Of about 1,600 whose remaining atoms another calculation also reached, a fifth were over 10% lower with the rest in its lowest known form. RPBE's removal energies can be far below the others'. In one test each on Si, TiN and HfO₂, relaxing the slabs in RPBE at its own volume raised them by 1, 5 and 19% (up to 0.65 eV), which closed under a fifth of that difference. A second search, twice as hard and from another seed, ended over 0.05 eV a cell above or below the first in 3 of 78 plain overlayers, and in 33 of 76 rebuilt layers. Those 33 differed by a median 3% of the mean reaction energy (0.04 eV), and four by over 10%. On the same structures and one k-point, VASP differed from our DFT code by a mean 0.7% in both 173 reaction energies (0.01 eV) and 100 removal energies (0.03 eV). Lower structures can still have been missed. A rebuilt layer's shift of levels depends on the structure that its search ended in, which all the methods share. In 76 such layers a second search moved it by a mean 22% (0.24 eV) in r²SCAN+rVV10, and by up to 2 eV, with a change of sign. It moved 78 plain overlayers' shifts by a mean 4%, and seven of those by 0.05 to 0.5 eV.", "lowest_structure_in_r²SCAN+rVV10": "Back bonds broken in the cell: 7. Added atoms that lie beneath a neighbour: 0. Atoms other than H, N, O, S and halogens that lie over 1.2 Å from the starting places that they best match: 2 Si (up to 6.1 Å). New bonds among the surface's own atoms: 4 Si–Si.", "reaction_energies_eV (negative is downhill)": [{"reaction": "1/2 H₂(g) → H(surface)", "mean_from_the_starting_surface": {"r²SCAN+rVV10": -0.95, "RPBE": -0.77, "rev-vdW-DF2": -0.83, "HSE06": -0.99}, "methods_on_its_sign": "they agree", "mean_from_6_to_8_in_the_cell": {"r²SCAN+rVV10": -0.87, "RPBE": -0.65, "rev-vdW-DF2": -0.81, "HSE06": -0.81}}, {"reaction": "H(g) → H(surface)", "mean_from_the_starting_surface": {"r²SCAN+rVV10": -3.28, "RPBE": -3.06, "rev-vdW-DF2": -3.26, "HSE06": -3.26}, "methods_on_its_sign": "they agree"}], "taking_off_an_atom": {"about": "The energy to take one atom of the surface into the gas, alone or with ligands from within 5 Å. PET-MAD-S ranked up to 12 unlike atoms that have enough within that reach, mostly with only their own and the nearest others, and DFT relaxed what the easiest of those left behind. That had no further search, so each value is an upper bound on its reaction's energy in this cell. A lone atom was taken from a modified site. Bonds and moves are net changes, since a like atom can drop into the hole. Only these products were tried.", "from_this_surface": [{"leaves_as": "SiH(g)", "its_unpaired_electrons_in_r²SCAN+rVV10": 1, "energy_eV": {"r²SCAN+rVV10": 4.58, "RPBE": 3.97, "rev-vdW-DF2": 4.32, "HSE06": 4.47}, "methods_on_the_sign": "they agree", "bonds_cut": {"Si–Si": 3, "Si–H": 1}, "net_bonds_gained_by_the_rest": {"Si–Si": 1}, "its_ligands": "It had none of its 1 ligand, and took 1 from other atoms.", "atoms_tried": 12, "largest_move_of_the_rest_Å": 0.58}, {"leaves_as": "SiH₂(g)", "its_unpaired_electrons_in_r²SCAN+rVV10": 0, "energy_eV": {"r²SCAN+rVV10": 5.24, "RPBE": 4.57, "rev-vdW-DF2": 4.92, "HSE06": 5.12}, "methods_on_the_sign": "they agree", "bonds_cut": {"Si–Si": 3, "Si–H": 1}, "its_ligands": "It had 1 of its 2 ligands, and took 1 from other atoms.", "atoms_tried": 12, "largest_move_of_the_rest_Å": 1.2}, {"leaves_as": "SiH₄(g)", "its_unpaired_electrons_in_r²SCAN+rVV10": 0, "energy_eV": {"r²SCAN+rVV10": 5.21, "RPBE": 4.59, "rev-vdW-DF2": 5.17, "HSE06": 5.28}, "methods_on_the_sign": "they agree", "bonds_cut": {"Si–Si": 4, "Si–H": 4}, "net_bonds_gained_by_the_rest": {"Si–Si": 2}, "its_ligands": "It had none of its 4 ligands, and took 4 from other atoms.", "atoms_tried": 12, "largest_move_of_the_rest_Å": 1.23, "with_the_rest_in_its_lowest_known_form": {"about": "Another calculation reached a lower structure of the remaining atoms, by taking SiH₂ off the surface with added H (6 in the cell). Getting there from this one may take several hops, which weren't calculated.", "energy_eV": {"r²SCAN+rVV10": 4.2, "RPBE": 3.7, "rev-vdW-DF2": 4.31, "HSE06": 4.13}}}], "from_the_starting_surface": [{"leaves_as": "Si(g)", "its_unpaired_electrons_in_r²SCAN+rVV10": 2, "energy_eV": {"r²SCAN+rVV10": 5.23, "RPBE": 4.85, "rev-vdW-DF2": 5.2, "HSE06": 5.11}, "methods_on_the_sign": "they agree", "bonds_cut": {"Si–Si": 4}, "atoms_tried": 5, "largest_move_of_the_rest_Å": 0.53}]}, "the_modified_layer": {"about": "All in r²SCAN+rVV10, as means over each group. For the surface's own atoms, two numbers are the values before and after the modification. Bonds are judged by distance. A back bond joins two of the starting surface's atoms, other than H and terminal groups, and counts as broken once it's 25% longer or another atom has gone into it. ICOHP (more negative for a stronger covalent bond, and not a bond energy) and the bond order ICOBI come from our DFT code's own, still provisional projection, and compare only between bonds of the same elements. Bader's charges are left out where their basins are in doubt. Löwdin's depend on the projection, and show only trends.", "added_atoms": [{"atoms": "8 H, bonded to 1 Si", "height_over_those_Å": 1.46, "Bader_charge_e": -0.66, "Löwdin_charge_e": -0.05, "H–Si": {"length_Å": 1.496, "ICOHP_eV": -5.99, "ICOBI": 0.93}}], "lowest_and_highest_added_atom_over_the_starting_top_Å": [0.32, 1.84], "mean_distance_to_the_nearest_like_added_atom_Å": {"H": 3.68}, "the_surface's_atoms": [{"atoms": "8 Si, bonded to 1 H of the added atoms", "rise_Å": 0.04, "Bader_charge_e": [0.02, 0.7], "change_of_Löwdin_charge_e": 0.14, "back_bonds_an_atom": {"before": 3.8, "kept": 2.8, "broken": 1.0, "new": {"Si": 0.2}}, "kept_back_bonds": {"to": "Si", "length_Å": [2.389, 2.367], "ICOHP_eV": [-5.12, -5.43], "ICOBI": [0.897, 0.931]}}], "broken_back_bonds_in_the_cell": 7}, "levels_eV": {"about": "The edges are the highest filled and lowest empty levels on the mesh, from the vacuum over the top face. The whole slab's are often states of its untreated back. They are a thin slab's, which may be surface states, and aren't the bulk's ionisation energy or electron affinity.", "edges": {"r²SCAN+rVV10": {"before": {"whole_slab": [-5.07, -4.35]}, "after": {"whole_slab": [-5.01, -3.9]}}, "HSE06": {"before": {"whole_slab": [-5.21, -4.15]}, "after": {"whole_slab": [-5.21, -3.7]}}}, "rise_of_the_vacuum_level_over_the_held_atoms'_potential": {"r²SCAN+rVV10": -0.12, "RPBE": -0.08, "rev-vdW-DF2": -0.09, "HSE06": -0.07}}, "other_structures": {"others_that_r²SCAN+rVV10_relaxed_to_within_0.01_to_0.2_eV_a_cell": 0}, "structure": {"about": "Relaxed in r²SCAN+rVV10, in Cartesian Å, and without its 60 deepest atoms.", "cell": [[13.315, 0.0, 0.0], [-6.657, 11.531, 0.0], [0.0, 0.0, 29.0]], "added": ["H 3.98 6.48 13.57", "H -1.09 9.57 12.11", "H 2.25 3.80 12.09", "H 5.56 1.97 12.07", "H 8.91 3.81 12.07", "H -1.13 5.78 12.07", "H 8.98 0.07 12.06", "H 12.13 1.90 12.05"], "others": ["Si 5.47 9.36 12.74", "Si 4.39 7.19 12.32", "Si 7.72 9.39 11.92", "Si 2.54 7.63 10.66", "Si -1.03 9.60 10.62", "Si 2.21 3.78 10.59", "Si 5.43 5.89 10.58", "Si -4.55 11.29 10.58", "Si 5.53 1.94 10.58", "Si 8.87 3.87 10.58", "Si -1.08 5.81 10.57", "Si 8.92 0.01 10.57", "Si 12.18 1.94 10.56", "Si -4.49 7.80 10.50", "Si 5.56 9.61 10.37", "Si 1.23 9.53 9.92", "Si 7.70 5.82 9.91", "Si -2.24 11.48 9.89", "Si 1.10 1.82 9.87", "Si 1.20 5.78 9.87", "Si -2.22 7.74 9.83", "Si 4.42 3.88 9.82", "Si 7.76 1.92 9.80", "Si -2.21 3.89 9.79", "Si 11.11 0.04 9.73", "Si 4.52 7.71 9.44", "Si 7.76 9.58 9.39"]}, "run_times": ["r²SCAN+rVV10 relaxation of the starting surface in our DFT code, with other functionals' single points (87 atoms): 509 s on 16 vCPUs (AMD EPYC).", "r²SCAN+rVV10 relaxations of a gas in our DFT code, with other functionals' single points, 6 runs (1 to 5 atoms): 29 to 682 s each on 8 vCPUs (AMD EPYC).", "r²SCAN+rVV10 relaxations with the treatment undone, in our DFT code (87 atoms): 296 s on 16 vCPUs (AMD EPYC 9755).", "r²SCAN+rVV10 relaxations of the surfaces that products leave behind, in our DFT code, with other functionals' single points, 3 runs (86 to 93 atoms): 1,273 to 4,987 s each on 16 vCPUs (AMD EPYC, Intel Xeon).", "HSE06 single points in our DFT code, from r²SCAN+rVV10's states, 2 runs (87 to 93 atoms): 38 to 68 s each on one H100.", "basin hopping on the learned potentials PET-MAD-XS and PET-MAD-S (1.6), 3 runs (95 atoms): 831 to 1,247 s each on 16 vCPUs (AMD EPYC).", "random changes to structures, with no calculation: 7 s on 4 vCPUs (AMD EPYC).", "relaxations with a learned potential, and not DFT, 4 runs (95 atoms): 1 to 18 s each on one shared H100.", "r²SCAN+rVV10 relaxations of a coverage's candidates in our DFT code, with other functionals' single points (95 atoms): 1,383 s on 16 vCPUs (AMD EPYC).", "HSE06 single points in our DFT code, from r²SCAN+rVV10's states (95 atoms): 115 s on one H200."]}